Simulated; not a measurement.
{"formula": "ZnGeAs2", "space_group": "I-42d", "property": "vacancy", "of": {"defect": "Zn vacancy", "charge": 0}, "method": {"name": "r²SCAN supercell, relaxed in a fixed cell", "program": "dft", "known_error": "In 25 pure metals the vacancy's energy was 0.3 eV from the measured one on average and up to 1.1 eV off, and five vacancies other than O's in compounds with a gap were 0.2 to 1.1 eV too low; no alloy or metallic compound was checked, and of magnetic compounds only two oxides, whose O vacancies were 0.3 and 0.9 eV too high."}, "notes": ["It is in a supercell of 64 atoms that repeats every 11.3 Å.", "In the compound the chemical potential of Zn is at most its element's, and wherever it is lower, the vacancy costs less by as much.", "This functional tends to spread holes that may really be localised, with a distortion and a deep level, and no starting structure was made to localise a single one.", "Only the neutral defect was calculated, though in a crystal with a gap a charged one may cost less."], "caution": "Some of these results are doubtful; see the notes after them.", "structure": {"cell": {"a": 5.673, "c": 11.199}, "sites": [["Zn", "4a", 0, 0, 0], ["Ge", "4b", 0, 0, 0.5], ["As", "8d", 0.2511, 0.25, 0.125]], "relaxed_in": "r²SCAN", "starting_structure": "a measured one from the Crystallography Open Database"}, "values": {"formation_energy_with_its_atom_put_in_its_element_eV": 2.17, "the_same_with_no_atom_moved_eV": 2.72, "element_as": "hcp Zn (space group P6_3/mmc)", "change_of_net_moment_muB": 0.0}, "ground_state": {"method": "r²SCAN", "program": "dft", "energy_above_hull_meV_per_atom": 0, "magnetic_order": "none"}, "notes_on_the_results": {"notes": ["Relaxing moves the nearest atoms: 4 As by 0.24 Å inwards. The distances that shorten by 0.4 Å or more, to under 3.6 Å, are 4 As–As from 3.99 to 3.57 Å.", "The crystal's gap in r²SCAN is 0.60 eV, and the vacancy leaves 2.0 holes in the valence band or near it. Electrons or holes crowd the band of so small a cell, and an estimate of that, 0.26 eV, has been taken off the energy. Even so, the vacancy's energy can lie 0.5 eV from a lone one's.", "A learned potential (PET-OMat) gave DFT its first guess, and found no other low minimum by pushing the atoms around this vacancy. Two further starting structures for DFT had a new bond between two of the vacancy's anions. Those gave no clearly lower form.", "The remaining notes are on the crystal's structure and ground state.", "Only estimates put some other structures of this formula higher, so one may still be lower. They rest partly on a stored DFT result in the DFT code's r²SCAN+rVV10, shifted by a fit to the scale of the DFT code's r²SCAN, and partly on a structure that a learned potential relaxed, and DFT didn't.", "At its size, the gap in r²SCAN is typically 20 to 40% too narrow, by our tests, and can be under half the real one."]}, "run_times": {"this_property": ["The learned potential PET-OMat, relaxations of a supercell with a vacancy (63 atoms, 1 defect position): 34 s on 16 vCPUs (AMD EPYC).", "r²SCAN relaxation in a fixed cell, 4 runs (9 k-points): from 32 s (63 atoms, 4 steps) to 99 s (63 atoms, 7 steps) on 16 vCPUs (AMD EPYC), summing to 4.2 min.", "r²SCAN single point, 8 runs (63 atoms): from 26 s (9 k-points) to 95 s (9 k-points, spin-polarised) on 16 vCPUs (AMD EPYC), summing to 8.4 min.", "r²SCAN single point (8 atoms, 72 k-points): 6 s on 4 vCPUs (AMD EPYC).", "Together these used 3.5 vCPU-hours.", "Its runs, timed or not, include those on the perfect crystal, but not any shared ones behind its element's energy."]}}